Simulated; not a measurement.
{"formula": "C4H15NO12Si5", "space_group": "P2_1", "property": "orbital make-up of the electronic states", "method": {"name": "r²SCAN+rVV10, with Löwdin's projections of the states", "program": "our DFT code", "known_error": "In our tests on 61 crystals, our DFT code and VASP agreed within 0.05 eV on a centre and 1 point on a share nine times in ten, but another choice of orbitals often changes a share by 10 to 60% of itself, and typically moves a centre by 0.1 eV, or by 0.3 for an early metal's d and 0.7 for a metal's p."}, "notes": ["Our DFT code projects the states on free atoms' orbitals, made orthogonal by Löwdin's method, and our own script averages over energy, so counts and shares are approximate.", "A shell's centre is the mean energy of the middle 80% of its filled states, over all its element's atoms, and its marks are the means around their 10% and 90% points. Its count includes its share of the bonds, so a formally empty shell has one too.", "What a shell has below the lowest energy that is counted, as in the 2s bands of N, O and F, is left out, so its count can be short.", "Energies are from the valence-band top, and states are counted down to −12 eV. A shell may have gaps between its marks, so its centre is a mean and needn't be a level. Weight in a distant band can pull a mark far out, and the centre too.", "The shares of the highest filled and the lowest empty state are means over any states that are degenerate with them. Those within 0.3 eV can differ, since a flatter band nearby can outweigh that state.", "The remaining notes are on the crystal's structure and ground state.", "The gap in r²SCAN+rVV10 is typically 20 to 30% too narrow, by our tests."], "caution": "Some of these results are doubtful; see the notes after them.", "values": {"filled_shells": {"N 2p": {"electrons_per_atom": 2.3, "centre_eV": -5.05, "lower_mark_eV": -6.5, "upper_mark_eV": -2.7}, "H 1s": {"electrons_per_atom": 0.6, "centre_eV": -4.42, "lower_mark_eV": -7.9, "upper_mark_eV": -2.7}, "Si 3p": {"electrons_per_atom": 0.9, "centre_eV": -4.78, "lower_mark_eV": -7.1, "upper_mark_eV": -1.8}, "C 2p": {"electrons_per_atom": 3.1, "centre_eV": -4.08, "lower_mark_eV": -6.5, "upper_mark_eV": -2.6}, "O 2p": {"electrons_per_atom": 5.2, "centre_eV": -2.82, "lower_mark_eV": -7.0, "upper_mark_eV": -0.5}}, "shares_within_0.3_eV_of_the_valence_band_top_percent": {"O 2p": 96, "Si 3p": 1, "the rest": 2}, "shares_within_0.3_eV_of_the_conduction_band_bottom_percent": {"H 1s": 27, "Si 3p": 2, "O 2p": 2, "C 2p": 1, "the rest": 68}, "shares_of_the_highest_filled_state_percent": {"O 2p": 97, "Si 3p": 1, "the rest": 1}, "shares_of_the_lowest_empty_state_percent": {"H 1s": 28, "O 2p": 1, "C 2p": 1, "the rest": 70}}, "structure": {"cell": {"a": 8.563, "b": 9.174, "c": 8.865, "beta": 93.79}, "sites": [["N", "2a", 0.2411, -0.0086, 0.2279], ["H", "2a", -0.0041, 0.9689, 0.2145], ["H", "2a", 0.0735, 1.0465, 0.0514], ["H", "2a", 0.1406, 0.145, 0.3701], ["H", "2a", 0.0947, 0.8548, 0.0884], ["H", "2a", 0.2206, 0.2186, 0.205], ["H", "2a", 0.166, 0.5172, 0.1448], ["H", "2a", 0.1635, 0.8826, 0.4181], ["H", "2a", 0.2767, 0.3483, 0.9796], ["H", "2a", 0.2837, 0.6018, 0.9614], ["H", "2a", 0.3546, 0.0687, 0.0414], ["H", "2a", 0.3482, 0.159, 0.3611], ["H", "2a", 0.2683, 0.7727, 0.2934], ["H", "2a", 0.373, 0.8763, 0.0745], ["H", "2a", 0.372, -0.1007, 0.4153], ["H", "2a", 0.4821, 0.0017, 0.1939], ["Si", "2a", 0.0278, 1.0074, 0.6791], ["Si", "2a", 0.2667, 0.7601, 0.7464], ["Si", "2a", 0.2695, 0.5031, 0.5288], ["Si", "2a", 0.2888, 0.2319, 0.7511], ["Si", "2a", 0.456, 0.4948, 0.2281], ["C", "2a", 0.09, 0.9632, 0.1382], ["C", "2a", 0.2372, 0.1399, 0.2966], ["C", "2a", 0.2631, 0.8784, 0.3483], ["C", "2a", 0.3731, -0.0162, 0.1263], ["O", "2a", 0.0638, 0.5551, 0.1782], ["O", "2a", 0.0845, 0.5031, 0.477], ["O", "2a", 0.1087, 0.8478, 0.6912], ["O", "2a", 0.1637, 0.1273, 0.6585], ["O", "2a", 0.2301, 0.2672, 0.9156], ["O", "2a", 0.2246, 0.6716, 0.893], ["O", "2a", 0.3314, 0.4819, 0.0881], ["O", "2a", 0.3165, 0.6575, 0.607], ["O", "2a", 0.3078, 0.378, 0.6524], ["O", "2a", 0.3742, 0.4744, 0.3882], ["O", "2a", 0.4098, 0.8714, 0.7789], ["O", "2a", 0.4589, 0.1538, 0.7636]], "relaxed_in": "r²SCAN+rVV10", "starting_structure": "a calculated one from the Open Quantum Materials Database"}, "ground_state": {"method": "r²SCAN+rVV10", "program": "our DFT code", "energy_above_hull_meV_per_atom": 57, "magnetic_order": "none"}, "notes_on_the_results": {"notes": ["The rest of the states lies in shells that aren't named, such as most elements' outer s, or in no orbital, as between the atoms. At the conduction-band bottom it is so large that the named shells are a poor description.", "The remaining notes are on the crystal's structure and ground state.", "The crystal's relaxation moved far from the starting structure."]}, "run_times": {"this_property": ["Our DFT code, r²SCAN+rVV10 single point with density of states (74 atoms, 3×3×3 k-mesh, 294-point k-mesh for the density of states): 5.3 min on 16 vCPUs (AMD EPYC)."]}}